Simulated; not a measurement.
{"series": "Core levels of the products of the adsorption of AlMe2Cl on Si(100)", "what_changes": "how the surface is ended", "about": "These values are gathered from the members' own records, and the series may have further members that aren't given here. A pair of members is compared in the methods that have both. The methods disagree on it if two put it in opposite orders, each by more than any stated margin, and it's otherwise too close to tell if one is within that margin. Signs are counted likewise. A percentage is null where the mean size is within the margin. Agreement between methods doesn't show that they're right.", "quantities": [{"quantity": "Al 2p3/2 binding energy from the clean face's vacuum level, in eV", "methods_and_checks": ["Plane-wave PAW DFT in VASP 6.6.1, as the difference of total energies with and without a core hole, corrected on a surface for the hole's periodic images. Each functional takes the same structure, which r²SCAN+rVV10 in our DFT code relaxed, mostly from a learned potential's proposal. Each element's binding energies are tied to one measured line, so the functionals' agreement on their size shows little, and it's their changes between members that test them. The runs have a frozen core, and on our test molecules r²SCAN's 2p shifts of Al, Si, P and S were on average 6 to 7% larger than all-electron PySCF's, by up to 0.6 eV, and some metals' were off by as large a share or more. A small shift whose initial- and final-state parts nearly cancel can be off by a larger one. A member with unlike atoms of an element gives the sort that its note names. Unless the quantity names an element, that atom can be of another element from one member to the next, as the one that binds comes first. Outside metals each face has its own zero, its vacuum level, so a change of binding energy between faces includes that of their potentials, and spectra wouldn't show it as it stands. Members can differ in their site and coverage, and their own records have the known errors."], "members": [{"member": "bare Si(100), with buckled dimers (p(2×2))", "note": "2p3/2 of Al in CH3AlCl, bonded to C and Cl, and to 2 Si of the surface; its sort is unchecked against measurements", "r²SCAN": 77.87, "HSE06": 77.83, "PBEsol": 77.8}, {"member": "Si(100)-(2×1), with one Br on each dimer atom", "note": "2p3/2 of Al in CH3AlCl, bonded to C and Cl, and to Br of the surface; its sort is unchecked against measurements", "r²SCAN": 79.56, "HSE06": 79.57, "PBEsol": 79.35}, {"member": "Si(100)-(2×1), with one Cl on each dimer atom", "note": "2p3/2 of Al in CH3AlCl, bonded to C and Cl, and to Cl of the surface; its sort is unchecked against measurements", "r²SCAN": 80.3, "HSE06": 80.32, "PBEsol": 80.08}, {"member": "Si(100)-(2×1), with one F on each dimer atom", "note": "2p3/2 of Al in CH3AlCl, bonded to C and Cl, and to 2 F of the surface; its sort is unchecked against measurements", "r²SCAN": 80.85, "HSE06": 80.86, "PBEsol": 80.6}], "agreement": {"margin": 0.1, "all methods": {"on_each_member's_sign": {"agree": 4, "disagree": 0}, "on_each_pair's_order": {"agree": 6, "disagree": 0}}, "HSE06 against r²SCAN": {"on_each_member's_sign": {"agree": 4, "disagree": 0}, "on_each_pair's_order": {"agree": 6, "disagree": 0}, "mean_difference": 0.0, "mean_absolute_difference_as_percent_of_the_mean_size": 0.0, "mean_absolute_difference_in_changes_between_members_as_percent_of_their_mean_size": 1.9}, "PBEsol against r²SCAN": {"on_each_member's_sign": {"agree": 4, "disagree": 0}, "on_each_pair's_order": {"agree": 6, "disagree": 0}, "mean_difference": -0.188, "mean_absolute_difference_as_percent_of_the_mean_size": 0.2, "mean_absolute_difference_in_changes_between_members_as_percent_of_their_mean_size": 5.7}}}, {"quantity": "shift from free AlMe2Cl's Al bonded to 2 C and Cl, in eV", "methods_and_checks": ["Plane-wave PAW DFT in VASP 6.6.1, as the difference of total energies with and without a core hole, corrected on a surface for the hole's periodic images. Each functional takes the same structure, which r²SCAN+rVV10 in our DFT code relaxed, mostly from a learned potential's proposal. Each element's binding energies are tied to one measured line, so the functionals' agreement on their size shows little, and it's their changes between members that test them. The runs have a frozen core, and on our test molecules r²SCAN's 2p shifts of Al, Si, P and S were on average 6 to 7% larger than all-electron PySCF's, by up to 0.6 eV, and some metals' were off by as large a share or more. A small shift whose initial- and final-state parts nearly cancel can be off by a larger one. A member with unlike atoms of an element gives the sort that its note names. Unless the quantity names an element, that atom can be of another element from one member to the next, as the one that binds comes first. Outside metals each face has its own zero, its vacuum level, so a change of binding energy between faces includes that of their potentials, and spectra wouldn't show it as it stands. Members can differ in their site and coverage, and their own records have the known errors."], "members": [{"member": "bare Si(100), with buckled dimers (p(2×2))", "note": "2p3/2 of Al in CH3AlCl, bonded to C and Cl, and to 2 Si of the surface; counted from free AlMe2Cl's Al bonded to 2 C and Cl; its sort is unchecked against measurements", "r²SCAN": -2.58, "HSE06": -2.61, "PBEsol": -2.57}, {"member": "Si(100)-(2×1), with one Br on each dimer atom", "note": "2p3/2 of Al in CH3AlCl, bonded to C and Cl, and to Br of the surface; counted from free AlMe2Cl's Al bonded to 2 C and Cl; its sort is unchecked against measurements", "r²SCAN": -0.89, "HSE06": -0.86, "PBEsol": -1.02}, {"member": "Si(100)-(2×1), with one Cl on each dimer atom", "note": "2p3/2 of Al in CH3AlCl, bonded to C and Cl, and to Cl of the surface; counted from free AlMe2Cl's Al bonded to 2 C and Cl; its sort is unchecked against measurements", "r²SCAN": -0.16, "HSE06": -0.12, "PBEsol": -0.29}, {"member": "Si(100)-(2×1), with one F on each dimer atom", "note": "2p3/2 of Al in CH3AlCl, bonded to C and Cl, and to 2 F of the surface; counted from free AlMe2Cl's Al bonded to 2 C and Cl; its sort is unchecked against measurements", "r²SCAN": 0.39, "HSE06": 0.42, "PBEsol": 0.23}], "agreement": {"margin": 0.1, "all methods": {"on_each_member's_sign": {"agree": 4, "disagree": 0}, "on_each_pair's_order": {"agree": 6, "disagree": 0}}, "HSE06 against r²SCAN": {"on_each_member's_sign": {"agree": 4, "disagree": 0}, "on_each_pair's_order": {"agree": 6, "disagree": 0}, "mean_difference": 0.0175, "mean_absolute_difference_as_percent_of_the_mean_size": 3.2, "mean_absolute_difference_in_changes_between_members_as_percent_of_their_mean_size": 2.2}, "PBEsol against r²SCAN": {"on_each_member's_sign": {"agree": 4, "disagree": 0}, "on_each_pair's_order": {"agree": 6, "disagree": 0}, "mean_difference": -0.102, "mean_absolute_difference_as_percent_of_the_mean_size": 10.7, "mean_absolute_difference_in_changes_between_members_as_percent_of_their_mean_size": 5.3}}}, {"quantity": "C 1s binding energy from the clean face's vacuum level, in eV", "methods_and_checks": ["Plane-wave PAW DFT in VASP 6.6.1, as the difference of total energies with and without a core hole, corrected on a surface for the hole's periodic images. Each functional takes the same structure, which r²SCAN+rVV10 in our DFT code relaxed, mostly from a learned potential's proposal. Each element's binding energies are tied to one measured line, so the functionals' agreement on their size shows little, and it's their changes between members that test them. The runs have a frozen core, and on our test molecules r²SCAN's 2p shifts of Al, Si, P and S were on average 6 to 7% larger than all-electron PySCF's, by up to 0.6 eV, and some metals' were off by as large a share or more. A small shift whose initial- and final-state parts nearly cancel can be off by a larger one. A member with unlike atoms of an element gives the sort that its note names. Unless the quantity names an element, that atom can be of another element from one member to the next, as the one that binds comes first. Outside metals each face has its own zero, its vacuum level, so a change of binding energy between faces includes that of their potentials, and spectra wouldn't show it as it stands. Members can differ in their site and coverage, and their own records have the known errors."], "members": [{"member": "bare Si(100), with buckled dimers (p(2×2))", "note": "1s of C in CH3, bonded to 3 H, and to Si of the surface; its sort is unchecked against measurements", "r²SCAN": 288.72, "HSE06": 288.71, "PBEsol": 288.71}, {"member": "Si(100)-(2×1), with one Br on each dimer atom", "note": "1s of C in CH3, bonded to 3 H, and to Si of the surface; its sort is unchecked against measurements", "r²SCAN": 288.62, "HSE06": 288.67, "PBEsol": 288.61}, {"member": "Si(100)-(2×1), with one Cl on each dimer atom", "note": "1s of C in CH3, bonded to 3 H, and to Si of the surface; its sort is unchecked against measurements", "r²SCAN": 289.44, "HSE06": 289.5, "PBEsol": 289.4}, {"member": "Si(100)-(2×1), with one F on each dimer atom", "note": "1s of C in CH3, bonded to 3 H, and to Si of the surface; its sort is unchecked against measurements", "r²SCAN": 289.95, "HSE06": 290.02, "PBEsol": 289.95}], "agreement": {"margin": 0.1, "all methods": {"on_each_member's_sign": {"agree": 4, "disagree": 0}, "on_each_pair's_order": {"agree": 5, "disagree": 0, "too_close_to_tell": 1}}, "HSE06 against r²SCAN": {"on_each_member's_sign": {"agree": 4, "disagree": 0}, "on_each_pair's_order": {"agree": 5, "disagree": 0, "too_close_to_tell": 1}, "mean_difference": 0.0425, "mean_absolute_difference_as_percent_of_the_mean_size": 0.0, "mean_absolute_difference_in_changes_between_members_as_percent_of_their_mean_size": 5.3}, "PBEsol against r²SCAN": {"on_each_member's_sign": {"agree": 4, "disagree": 0}, "on_each_pair's_order": {"agree": 5, "disagree": 0, "too_close_to_tell": 1}, "mean_difference": -0.015, "mean_absolute_difference_as_percent_of_the_mean_size": 0.0, "mean_absolute_difference_in_changes_between_members_as_percent_of_their_mean_size": 2.5}}}, {"quantity": "shift from free AlMe2Cl's C bonded to 3 H and Al, in eV", "methods_and_checks": ["Plane-wave PAW DFT in VASP 6.6.1, as the difference of total energies with and without a core hole, corrected on a surface for the hole's periodic images. Each functional takes the same structure, which r²SCAN+rVV10 in our DFT code relaxed, mostly from a learned potential's proposal. Each element's binding energies are tied to one measured line, so the functionals' agreement on their size shows little, and it's their changes between members that test them. The runs have a frozen core, and on our test molecules r²SCAN's 2p shifts of Al, Si, P and S were on average 6 to 7% larger than all-electron PySCF's, by up to 0.6 eV, and some metals' were off by as large a share or more. A small shift whose initial- and final-state parts nearly cancel can be off by a larger one. A member with unlike atoms of an element gives the sort that its note names. Unless the quantity names an element, that atom can be of another element from one member to the next, as the one that binds comes first. Outside metals each face has its own zero, its vacuum level, so a change of binding energy between faces includes that of their potentials, and spectra wouldn't show it as it stands. Members can differ in their site and coverage, and their own records have the known errors."], "members": [{"member": "bare Si(100), with buckled dimers (p(2×2))", "note": "1s of C in CH3, bonded to 3 H, and to Si of the surface; counted from free AlMe2Cl's C bonded to 3 H and Al; its sort is unchecked against measurements", "r²SCAN": -1.19, "HSE06": -1.23, "PBEsol": -1.28}, {"member": "Si(100)-(2×1), with one Br on each dimer atom", "note": "1s of C in CH3, bonded to 3 H, and to Si of the surface; counted from free AlMe2Cl's C bonded to 3 H and Al; its sort is unchecked against measurements", "r²SCAN": -1.28, "HSE06": -1.28, "PBEsol": -1.39}, {"member": "Si(100)-(2×1), with one Cl on each dimer atom", "note": "1s of C in CH3, bonded to 3 H, and to Si of the surface; counted from free AlMe2Cl's C bonded to 3 H and Al; its sort is unchecked against measurements", "r²SCAN": -0.46, "HSE06": -0.44, "PBEsol": -0.6}, {"member": "Si(100)-(2×1), with one F on each dimer atom", "note": "1s of C in CH3, bonded to 3 H, and to Si of the surface; counted from free AlMe2Cl's C bonded to 3 H and Al; its sort is unchecked against measurements", "r²SCAN": 0.05, "HSE06": 0.08, "PBEsol": -0.05}], "agreement": {"margin": 0.1, "all methods": {"on_each_member's_sign": {"agree": 3, "disagree": 0, "too_close_to_tell": 1}, "on_each_pair's_order": {"agree": 5, "disagree": 0, "too_close_to_tell": 1}}, "HSE06 against r²SCAN": {"on_each_member's_sign": {"agree": 3, "disagree": 0, "too_close_to_tell": 1}, "on_each_pair's_order": {"agree": 5, "disagree": 0, "too_close_to_tell": 1}, "mean_difference": 0.0025, "mean_absolute_difference_as_percent_of_the_mean_size": 3.0, "mean_absolute_difference_in_changes_between_members_as_percent_of_their_mean_size": 4.9}, "PBEsol against r²SCAN": {"on_each_member's_sign": {"agree": 3, "disagree": 0, "too_close_to_tell": 1}, "on_each_pair's_order": {"agree": 5, "disagree": 0, "too_close_to_tell": 1}, "mean_difference": -0.11, "mean_absolute_difference_as_percent_of_the_mean_size": 14.8, "mean_absolute_difference_in_changes_between_members_as_percent_of_their_mean_size": 3.4}}}, {"quantity": "Cl 2p3/2 binding energy from the clean face's vacuum level, in eV", "methods_and_checks": ["Plane-wave PAW DFT in VASP 6.6.1, as the difference of total energies with and without a core hole, corrected on a surface for the hole's periodic images. Each functional takes the same structure, which r²SCAN+rVV10 in our DFT code relaxed, mostly from a learned potential's proposal. Each element's binding energies are tied to one measured line, so the functionals' agreement on their size shows little, and it's their changes between members that test them. The runs have a frozen core, and on our test molecules r²SCAN's 2p shifts of Al, Si, P and S were on average 6 to 7% larger than all-electron PySCF's, by up to 0.6 eV, and some metals' were off by as large a share or more. A small shift whose initial- and final-state parts nearly cancel can be off by a larger one. A member with unlike atoms of an element gives the sort that its note names. Unless the quantity names an element, that atom can be of another element from one member to the next, as the one that binds comes first. Outside metals each face has its own zero, its vacuum level, so a change of binding energy between faces includes that of their potentials, and spectra wouldn't show it as it stands. Members can differ in their site and coverage, and their own records have the known errors."], "members": [{"member": "bare Si(100), with buckled dimers (p(2×2))", "note": "2p3/2 of Cl in CH3AlCl, bonded to Al; its sort is unchecked against measurements", "r²SCAN": 203.36, "HSE06": 203.29, "PBEsol": 203.37}, {"member": "Si(100)-(2×1), with one Br on each dimer atom", "note": "2p3/2 of Cl in CH3AlCl, bonded to Al; its sort is unchecked against measurements", "r²SCAN": 204.01, "HSE06": 204.0, "PBEsol": 203.99}, {"member": "Si(100)-(2×1), with one Cl on each dimer atom", "note": "2p3/2 of Cl in CH3AlCl, bonded to Al; its sort is unchecked against measurements", "r²SCAN": 204.71, "HSE06": 204.72, "PBEsol": 204.68}, {"member": "Si(100)-(2×1), with one F on each dimer atom", "note": "2p3/2 of Cl in CH3AlCl, bonded to Al; its sort is unchecked against measurements", "r²SCAN": 204.94, "HSE06": 204.96, "PBEsol": 204.9}], "agreement": {"margin": 0.1, "all methods": {"on_each_member's_sign": {"agree": 4, "disagree": 0}, "on_each_pair's_order": {"agree": 6, "disagree": 0}}, "HSE06 against r²SCAN": {"on_each_member's_sign": {"agree": 4, "disagree": 0}, "on_each_pair's_order": {"agree": 6, "disagree": 0}, "mean_difference": -0.0125, "mean_absolute_difference_as_percent_of_the_mean_size": 0.0, "mean_absolute_difference_in_changes_between_members_as_percent_of_their_mean_size": 5.3}, "PBEsol against r²SCAN": {"on_each_member's_sign": {"agree": 4, "disagree": 0}, "on_each_pair's_order": {"agree": 6, "disagree": 0}, "mean_difference": -0.02, "mean_absolute_difference_as_percent_of_the_mean_size": 0.0, "mean_absolute_difference_in_changes_between_members_as_percent_of_their_mean_size": 2.9}}}, {"quantity": "shift from free AlMe2Cl's Cl bonded to Al, in eV", "methods_and_checks": ["Plane-wave PAW DFT in VASP 6.6.1, as the difference of total energies with and without a core hole, corrected on a surface for the hole's periodic images. Each functional takes the same structure, which r²SCAN+rVV10 in our DFT code relaxed, mostly from a learned potential's proposal. Each element's binding energies are tied to one measured line, so the functionals' agreement on their size shows little, and it's their changes between members that test them. The runs have a frozen core, and on our test molecules r²SCAN's 2p shifts of Al, Si, P and S were on average 6 to 7% larger than all-electron PySCF's, by up to 0.6 eV, and some metals' were off by as large a share or more. A small shift whose initial- and final-state parts nearly cancel can be off by a larger one. A member with unlike atoms of an element gives the sort that its note names. Unless the quantity names an element, that atom can be of another element from one member to the next, as the one that binds comes first. Outside metals each face has its own zero, its vacuum level, so a change of binding energy between faces includes that of their potentials, and spectra wouldn't show it as it stands. Members can differ in their site and coverage, and their own records have the known errors."], "members": [{"member": "bare Si(100), with buckled dimers (p(2×2))", "note": "2p3/2 of Cl in CH3AlCl, bonded to Al; counted from free AlMe2Cl's Cl bonded to Al; its sort is unchecked against measurements", "r²SCAN": -1.99, "HSE06": -2.04, "PBEsol": -2.0}, {"member": "Si(100)-(2×1), with one Br on each dimer atom", "note": "2p3/2 of Cl in CH3AlCl, bonded to Al; counted from free AlMe2Cl's Cl bonded to Al; its sort is unchecked against measurements", "r²SCAN": -1.35, "HSE06": -1.33, "PBEsol": -1.38}, {"member": "Si(100)-(2×1), with one Cl on each dimer atom", "note": "2p3/2 of Cl in CH3AlCl, bonded to Al; counted from free AlMe2Cl's Cl bonded to Al; its sort is unchecked against measurements", "r²SCAN": -0.64, "HSE06": -0.61, "PBEsol": -0.69}, {"member": "Si(100)-(2×1), with one F on each dimer atom", "note": "2p3/2 of Cl in CH3AlCl, bonded to Al; counted from free AlMe2Cl's Cl bonded to Al; its sort is unchecked against measurements", "r²SCAN": -0.41, "HSE06": -0.37, "PBEsol": -0.47}], "agreement": {"margin": 0.1, "all methods": {"on_each_member's_sign": {"agree": 4, "disagree": 0}, "on_each_pair's_order": {"agree": 6, "disagree": 0}}, "HSE06 against r²SCAN": {"on_each_member's_sign": {"agree": 4, "disagree": 0}, "on_each_pair's_order": {"agree": 6, "disagree": 0}, "mean_difference": 0.01, "mean_absolute_difference_as_percent_of_the_mean_size": 3.2, "mean_absolute_difference_in_changes_between_members_as_percent_of_their_mean_size": 5.1}, "PBEsol against r²SCAN": {"on_each_member's_sign": {"agree": 4, "disagree": 0}, "on_each_pair's_order": {"agree": 6, "disagree": 0}, "mean_difference": -0.0375, "mean_absolute_difference_as_percent_of_the_mean_size": 3.4, "mean_absolute_difference_in_changes_between_members_as_percent_of_their_mean_size": 3.1}}}, {"quantity": "shift from the substrate's own line, of a surface atom that the species has changed, in eV", "methods_and_checks": ["Plane-wave PAW DFT in VASP 6.6.1, as the difference of total energies with and without a core hole, corrected on a surface for the hole's periodic images. Each functional takes the same structure, which r²SCAN+rVV10 in our DFT code relaxed, mostly from a learned potential's proposal. Each element's binding energies are tied to one measured line, so the functionals' agreement on their size shows little, and it's their changes between members that test them. The runs have a frozen core, and on our test molecules r²SCAN's 2p shifts of Al, Si, P and S were on average 6 to 7% larger than all-electron PySCF's, by up to 0.6 eV, and some metals' were off by as large a share or more. A small shift whose initial- and final-state parts nearly cancel can be off by a larger one. A member with unlike atoms of an element gives the sort that its note names. Unless the quantity names an element, that atom can be of another element from one member to the next, as the one that binds comes first. Outside metals each face has its own zero, its vacuum level, so a change of binding energy between faces includes that of their potentials, and spectra wouldn't show it as it stands. Members can differ in their site and coverage, and their own records have the known errors."], "members": [{"member": "bare Si(100), with buckled dimers (p(2×2))", "note": "2p3/2 of surface Si bonded to 3 Si, and to C of the species; its sort is unchecked against measurements", "r²SCAN": 0.2, "HSE06": 0.2, "PBEsol": 0.17}, {"member": "Si(100)-(2×1), with one Br on each dimer atom", "note": "2p3/2 of surface Si bonded to 3 Si, and to C of the species; its sort is unchecked against measurements", "r²SCAN": 0.09, "HSE06": 0.07, "PBEsol": 0.06}, {"member": "Si(100)-(2×1), with one Cl on each dimer atom", "note": "2p3/2 of surface Si bonded to 3 Si, and to C of the species; its sort is unchecked against measurements", "r²SCAN": 0.22, "HSE06": 0.21, "PBEsol": 0.18}, {"member": "Si(100)-(2×1), with one F on each dimer atom", "note": "2p3/2 of surface Si bonded to 3 Si, and to C of the species; its sort is unchecked against measurements", "r²SCAN": 0.14, "HSE06": 0.12, "PBEsol": 0.11}], "agreement": {"margin": 0.1, "all methods": {"on_each_member's_sign": {"agree": 3, "disagree": 0, "too_close_to_tell": 1}, "on_each_pair's_order": {"agree": 2, "disagree": 0, "too_close_to_tell": 4}}, "HSE06 against r²SCAN": {"on_each_member's_sign": {"agree": 3, "disagree": 0, "too_close_to_tell": 1}, "on_each_pair's_order": {"agree": 2, "disagree": 0, "too_close_to_tell": 4}, "mean_difference": -0.0125, "mean_absolute_difference_as_percent_of_the_mean_size": 7.7, "mean_absolute_difference_in_changes_between_members_as_percent_of_their_mean_size": null}, "PBEsol against r²SCAN": {"on_each_member's_sign": {"agree": 3, "disagree": 0, "too_close_to_tell": 1}, "on_each_pair's_order": {"agree": 2, "disagree": 0, "too_close_to_tell": 4}, "mean_difference": -0.0325, "mean_absolute_difference_as_percent_of_the_mean_size": 20.0, "mean_absolute_difference_in_changes_between_members_as_percent_of_their_mean_size": null}}}]}